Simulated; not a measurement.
{"formula": "LuBi3O6", "space_group": "R-3", "property": "point defect", "of": {"defect": "Bi on Lu's site", "site": ["Lu", "3a", 0, 0, 0]}, "method": {"name": "HSE06 supercell at one k-point, with the atoms held where r²SCAN left them after a search in PBEsol, and corrected for its size", "program": "VASP 6.6.1, with our DFT code for the band gap and the permittivities, and pydefect 0.10.1 for the correction", "known_error": "This sort of defect wasn't checked systematically, but donors' levels deeper than 0.1 eV were 0.3 eV from measured ones on average, and anion vacancies' 0.5 eV."}, "notes": ["Charges from +2 to 0 were calculated, in a supercell of 60 atoms whose images lie 10.3 Å apart. There, at one mean-value k-point, away from Γ, VASP relaxed eleven defect structures with PBEsol, and then, with r²SCAN, the best at each charge that the defect held. A relaxation stops, often at its first step in the second functional, once it is predicted to gain under 4 meV more in the first or 8 meV in the second, and that gain is counted. One that runs out of steps may have up to 50 meV left. The size correction (after Kumagai and Oba) uses a static permittivity of 19 to 41 by axis. Of two sites it is on the one that is lowest at a charge of +2, by 0.22 eV in PBEsol. Its other charges were started only there, and on another site its levels may differ.", "Only the nearest neighbours are listed, so longer bonds may be left out.", "In such a compound of Bi, HSE06's gap may be too wide as well as too narrow, and the levels' depths err with it.", "The remaining notes are on the crystal's structure and ground state.", "With spin–orbit coupling a gap in r²SCAN is usually too narrow, so it needn't be nearer the real one than the gap without."], "caution": "Some of these results are doubtful; see the notes after them.", "structure": {"cell": {"a": 10.336, "c": 10.951}, "sites": [["Lu", "3a", 0, 0, 0], ["Lu", "3b", 0, 0, 0.5], ["Bi", "18f", 0.0494, 0.257, 0.2058], ["O", "18f", 0.021, 0.1737, 0.869], ["O", "18f", 0.0526, 0.202, 0.3921]], "relaxed_in": "r²SCAN", "starting_structure": "a calculated one from the Materials Project"}, "values": {"host_band_gap_eV": 3.45, "stable_charges": [2, 0], "further_charges_may_be_stable": true, "transition_levels": [{"charges": "+2/0", "above_valence_band_eV": 1.29, "below_conduction_band_eV": 2.16}]}, "ground_state": {"method": "r²SCAN", "program": "our DFT code", "energy_above_hull_meV_per_atom": 67, "magnetic_order": "none"}, "notes_on_the_results": {"notes": ["VASP then ran HSE06 on three of the defect's structures and on the perfect cell, with the atoms held. Those are the states that were stable in r²SCAN or might become so, and the hybrid hasn't tested any other charge. The valence-band top is the perfect cell's highest level, moved by r²SCAN's step from its k-point to the true top, and the gap of 3.5 eV is HSE06's by our DFT code. These values leave out spin–orbit coupling, which narrows the ground state's gap by 0.25 eV.", "As the Fermi level rises through the gap, the defect's charge goes from +2 to 0. (+2/0) lies 1.29 eV above the valence-band top and 2.16 eV below the conduction-band bottom. It takes more than one electron at once (negative U), and there the charge +1 lies 0.23 eV higher. No negative state was found to be stable in the gap.", "Counting from the valence-band top, the study from r²SCAN's energies, in the same gap, has (+2/0) at 1.29 eV.", "At a charge of +2, it has 6 O at 2.14 Å, where Lu had 6 O at 2.22 Å. At a charge of 0, it has 6 O at 2.37 Å, where Lu had 6 O at 2.22 Å.", "No run was made at a negative charge, since the search stops where PBEsol shows no level of the defect's own for more electrons, so such a state isn't ruled out.", "The remaining notes are on the crystal's structure and ground state.", "Without spin–orbit coupling, a wide gap in r²SCAN of an oxide of Bi is typically within about 10% of the measured edge of absorption."]}, "run_times": {"this_property": ["Our DFT code, r²SCAN single point (20 atoms, 54 k-points): 15 s on 4 vCPUs (AMD EPYC).", "Our DFT code, HSE06 single point with band energies (20 atoms, 54 k-points, bands at 1 k-point): 2.3 min on 16 vCPUs (AMD EPYC).", "Our DFT code, r²SCAN single point with band energies (20 atoms, 54 k-points, bands at 4 k-points): 6 s on 4 vCPUs (AMD EPYC 9R45).", "Our DFT code, r²SCAN DFPT Γ-point phonons, permittivity and Born charges with their ground state (20 atoms, 54 k-points, further k-points of its own for the field's response): 3.7 min on 4 vCPUs (Intel Xeon 6975P-C).", "pydefect, finite-size charge corrections, 11 runs: 2 to 3 s each on 4 vCPUs, summing to 25 s.", "Its runs, timed or not, include those on the perfect crystal, and the semilocal search for the defect's structures."]}}